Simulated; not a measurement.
{"film": "amorphous In–Ga–Sn–Zn oxide (In:Ga:Sn:Zn = 2:1:1:2)", "defect": "one H in an oxygen vacancy", "series": "Single H atoms in oxygen vacancies in amorphous In–Ga–Sn–Zn oxide (In:Ga:Sn:Zn = 2:1:1:2), from site to site", "method": "Plane-wave PAW DFT in our DFT code, at the one k-point (¼, ¼, ¼) and at the film's own fixed lattice. r²SCAN found the structures, with the middle of a smooth cutoff at 330 eV in the searches and then at 540 eV. HSE06, DD-PBE0 and HISS are single points at those structures, at 510 eV. DD-PBE0 has 1/ε∞ = 0.259 of exact exchange, by the film's calculated ε∞, and HISS is a double range-separated hybrid. An even number of electrons was relaxed without spin, and then tested for a lower magnetic state in r²SCAN, but in the hybrids only at saddles with a narrow gap. \"HSE06, relaxed\" is no single point, but has each structure converged again in HSE06. At each charge DFT relaxed starting structures about the site, and for a full shell that stayed there a learned potential proposed more. The lowest form at the site was taken, which needn't be the lowest in the cell. Where hops were searched, it then settled, step by step, into any lower minimum that it reaches with its electrons kept, either over less than 0.2 eV or, if that minimum is no hop away, by a way no higher than its lowest hop. Values are for the settled form unless they say otherwise. Only forms with the H on metal were searched, and a hydroxyl beside trapped electrons may lie lower, as one did by 1.1 eV in r²SCAN in a cell of amorphous SnO₂. Further electrons count as the defect's if a metal within 4.2 Å of the H has a good share of them, so their trap may be a new bond beside it. Some starts at −1 moved metals, an O or the H by 1 to 3 Å to make room for one, and how fast such a form arises is unknown. The learned potential followed up only the first round of those starts, and only where that gave a new or lower form. A formation energy has the Fermi level at the conduction edge, counts O from ½O₂ and H from ½H₂ at rest, and has Kumagai and Oba's correction for a charge's images. A level (q/q′) is the Fermi level at which those charges tie. Levels are counted from the same method's conduction edge in the perfect cell, with its atoms at rest, so a negative one is in the gap and a positive one in the band. That edge is at Γ, from a 2×2×2 mesh. Electrons that spread over more than a quarter of the atoms are the band's, and give no value. Atoms' shares and charges, lengths and harmonic wavenumbers are r²SCAN's. A free energy adds the ideal gas and three modes for each atom that comes or goes, and no other change in the film's vibrations or edges. To see whether the glass itself had relaxed, each full shell's form was undone, with any missing O put back in the best of up to 25 holes. A form one hop away wasn't, and may include such a gain. It's the end of one of the lowest few hops, and others may end lower. A metal counts as bonded to O and to H within 2.65 and 2.45 Å for In, 2.35 and 2.2 Å for Ga, 2.6 and 2.35 Å for Sn and 2.5 and 2.25 Å for Zn. A bond to O is broken or made if it passes that by 0.15 Å on both sides. Coordinates are in Å from the O, the vacant site, the H or the middle of two H.", "film's_making": "The film is modelled by 6 cubic and periodic cells of 145 atoms, with no surface and no hydrogen of their own. They're fully oxidised (In at +3, Ga at +3, Sn at +4, Zn at +2), so no cation dopes them, and they have no carriers. A learned potential cooled each from a melt, at 30 K/ps from 1,900 to 700 K, at no pressure. Its cations began mixed at random, and cells so small can't show whether they would separate. 1 more of this film's cells was dropped for beginning to crystallise. r²SCAN relaxed the cells to zero pressure, though a cube keeps a shear stress, mostly of 1 to 2 GPa, and aged them: it put a vacancy (neutral, and +2) or a proton at each O, or a hydride beside each metal atom, relaxed, undid that and relaxed again, and kept forms that were over 0.04 eV lower with no O–O or metal–metal bond. A wider search can still find lower ones. A sputtered or ALD film isn't made so, and its structure may differ.", "known_errors": "A random sample of defects was repeated, across some tens of amorphous oxides of In or Sn with various other cations. At the same structures, 34 r²SCAN levels differed in VASP by 0.03 eV, and 70 formation energies by 0.05 (root mean squares; 2 and 4% of the gap). From each method's conduction edge, 136 levels lay on average 0.53 eV higher in r²SCAN than in the RPA with G₀W₀'s edge, and 0.38 higher in HSE06 (20 and 14% of G₀W₀'s gap). DD-PBE0's and HISS's differed from the RPA's by 2 and 4% of it (root mean squares), though their gaps are 19 and 23% wider. None of those was a one-electron level, or that of a hydroxyl's own search. The following tests are of the same methods in amorphous In–Ga–Zn oxides, and not in this film. At 34 sites r²SCAN's search was repeated with twice the effort and another seed. Of their 60 forms, 49 kept their energy within 0.05 eV. Seven came out lower, by up to 0.4 eV (about 30% of r²SCAN's gap), and four higher, by up to 0.75. Forms in five compositions were relaxed again in cells eight times as large, in r²SCAN at the lower cutoff and with no new search. Some bare vacancies then gave their electrons to the band, and fell by 0.4 to 1.5 eV (30% of r²SCAN's gap or more), so the small cell can hold forms that a film wouldn't. They were all three neutral ones whose filled level lay within 0.3 eV of the conduction edge, three of 13 from there to 0.7, and seven of nine at +1 within 0.6, but none of 13 deeper forms. With electrons kept at the defect, 39 levels moved by 0.05 eV (root mean square; 4% of that gap), and 81 formation energies by 0.06, but 20 others, in which more than five atoms move over 0.5 Å, by 0.18 (15%). Those tests were made before starts that rearrange the film were added at −1. With about twice the starts, that form's energy then stayed within 0.05 eV at 11 of 16 sites, fell at two, by up to 0.7 eV (about half of r²SCAN's gap), and rose at three, by up to 0.5. In cells eight times as large, 20 forms with two electrons trapped beside one H were relaxed again too. Five of the nine whose filled level lay over r²SCAN's conduction edge or within 0.3 eV of it gave them to the band, but none of 11 deeper ones. With their electrons kept, their levels moved by 0.05 eV (root mean square; 3% of r²SCAN's gap).", "lab_check": "Nothing that this method gives for defects in this film has been checked against measurements. Against six measured amorphous oxides with Sn or Mg, HSE06's gaps were on average 31% too narrow, and HISS's and DD-PBE0's 12 and 15% off (root mean squares). What follows is of the same method in oxides of In, Ga and Zn alone. We found no measured thermodynamic level or formation energy of this defect in an amorphous film, so those and their trends with composition are unchecked. In crystalline ZnO, r²SCAN makes H on an O site a shallow donor, as is observed. Five of hydrogen's harmonic wavenumbers in crystalline ZnO and In₂O₃ were 5.3% from measured ones in r²SCAN (root mean square, with the stretches' anharmonicity taken out), which just misses our bar of 5%. This defect's two were 8% low and 5% high. HSE06's gap of amorphous InGaZnO₄ is 21% under measured ones, and DD-PBE0's and HISS's are 8 to 9% over.", "cell": {"atoms": "In20 Ga10 Sn10 Zn20 O85", "side_Å": 12.07, "film's_density_g/cm³": 6.36}, "site": "cell 1, site 135 (InSn2Zn), an O that was chosen at random, apart from its cell's others", "that_O_in_the_perfect_film": {"its_metals_(and_how_many_O_each_has)": "Zn at 2.02 Å (5 O), Sn at 2.16 Å (6 O), In at 2.17 Å (6 O), Sn at 2.20 Å (6 O)", "Bader_charge_e": -1.32, "electron's_potential_energy_over_the_mean_at_O_eV": -0.04, "atoms_within_3.5_Å_xyz": "O 0.00 0.00 0.00; Zn 0.44 -0.18 1.97; Sn 1.15 -1.74 -0.54; In -2.15 0.26 0.16; Sn 0.52 2.13 -0.14; O 2.07 -1.10 1.17; O 0.28 1.74 -2.11; O 0.70 1.83 1.96; O -1.45 2.35 0.35; Zn -0.32 0.05 -2.81; O -0.15 -1.96 -2.10; O -0.06 -3.00 0.51; O -2.15 -0.10 -2.17; O -1.97 0.07 2.38; O 2.46 -0.66 -1.78; O -2.84 -1.70 0.07; Zn -2.18 -2.00 -1.77; O 2.56 2.34 -0.35"}, "cell's_gap_eV": {"r²SCAN": 1.35, "HSE06": 2.42, "DD-PBE0": 3.2, "HISS": 3.37, "HSE06, relaxed": 2.49}, "calculated_static_permittivity_in_the_correction": 14.9, "charges": [{"charge": "+1", "starting_structures": "26", "hydrogen_is": "H on metal", "hydrogen": [{"nearest_O_Å": 2.497, "its_metals": "Zn at 1.79 Å (4 O), In at 1.93 Å (5 O)", "Bader_charge_e": -0.5}], "from_the_chosen_site_Å": 0.38, "film's_change": {"furthest_move": "Sn by 0.31 Å"}, "atoms_within_3.5_Å_xyz": "H 0.00 0.00 0.00; Zn 0.57 -0.04 1.70; In -1.88 0.44 0.03; O 2.22 -0.77 0.84; Sn 1.57 -1.81 -0.76; Sn 0.82 2.58 -0.22; O 0.96 1.95 1.75; O -1.16 2.54 0.21; O -1.67 0.23 2.26; O 0.56 1.85 -2.08; O 0.17 -1.80 -2.20; O 0.25 -2.88 0.35; O -1.82 0.05 -2.28; Zn 0.02 0.19 -2.92; O -2.52 -1.56 -0.04; Zn -1.88 -1.86 -1.88; O 0.39 -1.57 2.95; O 2.74 -0.53 -1.95", "H's_wavenumbers_cm⁻¹": [1324, 1006, 684], "formation_energy_eV": {"r²SCAN": 3.15, "HSE06": 3.06, "DD-PBE0": 3.41, "HISS": 3.69, "HSE06, relaxed": 3.09}, "of_which_the_images'_correction_in_r²SCAN_eV": 0.09, "to_add_for_a_free_energy_eV": {"for its O, against 0.2 bar of O₂": {"100 °C": -0.39}, "for its H, against 0.05 bar of H₂": {"100 °C": 0.3, "250 °C": 0.42}, "note": "Those two gases can't be in equilibrium together. In H₂, water sets a far lower potential for O, which wasn't calculated."}}, {"charge": "0", "starting_structures": "10, of which 8 gave electrons to the conduction band", "hydrogen_is": "H on metal", "hydrogen": [{"nearest_O_Å": 2.49, "its_metals": "Zn at 1.75 Å (4 O), In at 1.90 Å (5 O)", "Bader_charge_e": -0.49}], "trapped_electrons": {"of_the_highest_filled_level": "Sn with 4 O has 27% (and gains 0.63 e), In with 5 O has 7% (and gains 0.10 e)", "closest_of_those_metals": "Sn–In at 3.40 Å, against 3.35 in the perfect film"}, "from_the_chosen_site_Å": 0.47, "film's_change": {"furthest_move": "O by 2.24 Å", "move_over_0.5_Å": "1 O", "bonds_broken": "1 Sn–O and 1 Zn–O", "bonds_made": "1 Ga–O and 1 Zn–O"}, "trapped_electrons'_Kohn–Sham_level_eV": {"r²SCAN": -0.56, "HSE06": -1.17, "DD-PBE0": -1.91, "HISS": -1.84, "HSE06, relaxed": -1.11}, "formation_energy_eV": {"r²SCAN": 5.16, "HSE06": 4.91, "DD-PBE0": 4.92, "HISS": 5.15, "HSE06, relaxed": 4.9}}, {"charge": "−1", "starting_structures": "131, of which 92 gave electrons to the conduction band, 3 trapped their charge elsewhere in the film and 3 went to another place or bonding", "hydrogen_is": "H on metal", "hydrogen": [{"nearest_O_Å": 2.484, "its_metals": "Zn at 1.75 Å (4 O), In at 1.87 Å (5 O)", "Bader_charge_e": -0.49}], "trapped_electrons": {"of_the_highest_filled_level": "Sn with 4 O has 23% (and gains 0.94 e), In with 5 O has 9% (and gains 0.23 e)", "closest_of_those_metals": "Sn–In at 2.98 Å, against 3.35 in the perfect film"}, "from_the_chosen_site_Å": 0.48, "film's_change": {"furthest_move": "O by 2.25 Å", "move_over_0.5_Å": "2 O", "bonds_broken": "1 Sn–O and 1 Zn–O", "bonds_made": "1 Ga–O and 1 Zn–O"}, "atoms_within_3.5_Å_xyz": "H 0.00 0.00 0.00; Zn 0.62 0.04 1.63; In -1.82 0.43 0.00; O 2.31 -0.45 0.78; Sn 1.78 -1.98 -0.58; Sn 0.88 2.62 -0.28; O -1.64 0.30 2.23; O -1.10 2.57 0.09; Zn 0.14 0.05 -2.81; O 1.00 2.03 1.70; O 0.29 -1.91 -2.09; O 0.71 1.78 -2.12; O -1.74 -0.05 -2.28; O -2.37 -1.63 0.01; Zn -1.74 -1.99 -1.82; O 0.36 -1.57 2.78", "H's_wavenumbers_cm⁻¹": [1481, 1094, 621], "trapped_electrons'_Kohn–Sham_level_eV": {"r²SCAN": -0.5, "HSE06": -1.13, "DD-PBE0": -1.86, "HISS": -1.75, "HSE06, relaxed": -1.17}, "formation_energy_eV": {"r²SCAN": 5.0, "HSE06": 4.49, "DD-PBE0": 4.16, "HISS": 4.32, "HSE06, relaxed": 4.45}, "of_which_the_images'_correction_in_r²SCAN_eV": 0.04, "to_add_for_a_free_energy_eV": {"for its O, against 0.2 bar of O₂": {"100 °C": -0.39}, "for its H, against 0.05 bar of H₂": {"100 °C": 0.31}, "note": "Those two gases can't be in equilibrium together. In H₂, water sets a far lower potential for O, which wasn't calculated."}}], "level_(+1/−1)_from_the_conduction_edge_eV": {"r²SCAN": 0.93, "HSE06": 0.71, "DD-PBE0": 0.37, "HISS": 0.32, "HSE06, relaxed": 0.68}, "stable_charge_at_the_conduction_edge,_before_any_hop": {"r²SCAN": "+1", "HSE06": "+1", "DD-PBE0": "+1", "HISS": "+1", "HSE06, relaxed": "+1"}, "those_methods_agree_on_it": true, "formation_energy_of_this_site's_vacancy_with_no_H,_before_any_settling_elsewhere,_by_charge_eV": {"+2": {"r²SCAN": 2.93, "HSE06": 3.07, "DD-PBE0": 3.77, "HISS": 4.23, "HSE06, relaxed": 3.1}, "0": {"r²SCAN": 4.23, "HSE06": 3.9, "DD-PBE0": 3.93, "HISS": 4.32, "HSE06, relaxed": 3.88}}, "energy_of_filling_it_from_H₂,_for_each_H,_with_electrons_at_the_conduction_edge_eV": {"from charge 0 to +1": {"r²SCAN": -1.08, "HSE06": -0.83, "DD-PBE0": -0.51, "HISS": -0.63, "HSE06, relaxed": -0.79}, "from charge +2 to +1": {"r²SCAN": 0.21, "HSE06": 0.0, "DD-PBE0": -0.36, "HISS": -0.54, "HSE06, relaxed": -0.01}}, "notes": ["At charge 0, in r²SCAN, the highest filled level lies over the conduction edge or within 0.6 eV of it, so in a larger cell the band may take its electrons.", "At charge −1, a start in which the vacancy or its H went to another place or bonding lay 0.8 eV lower in the search.", "At charge −1, the film doesn't go back once the defect is undone, but in r²SCAN stays 1.56 eV over where it began."], "note_on_the_runs": "A run of rough relaxations has up to four, with the time of all and the steps of the longest.", "run_times": ["rough r²SCAN relaxations of a search, in our DFT code, 70 runs (145 atoms): 44 to 3,537 s each on 4 vCPUs (AMD EPYC, AMD EPYC 9755, Intel Xeon).", "relaxations with a learned potential, and not DFT, 2 runs (145 atoms): 6 to 8 s each on one shared H100.", "r²SCAN relaxation and single point, in our DFT code, 6 runs (145 atoms): 118 to 592 s each on 8 vCPUs (AMD EPYC, AMD EPYC 9755, Intel Xeon).", "single points in HSE06, DD-PBE0, HISS, with the search for lower states, in our DFT code, 5 runs (145 atoms): 36 to 113 s each on one H100.", "HSE06 relaxation and single point, in our DFT code, 5 runs (145 atoms): 22 to 57 s each on one H100.", "r²SCAN force constants by finite differences, in our DFT code, 3 runs (145 atoms): 226 to 311 s each on 8 vCPUs (AMD EPYC 9755, Intel Xeon).", "the molecule O₂ in each method, in our DFT code (2 atoms): 82 s on one H200.", "the molecule H₂ in each method, in our DFT code (2 atoms): 61 s on one H200.", "single points in r²SCAN, HSE06, DD-PBE0, HISS, with the search for lower states, in our DFT code (145 atoms): 96 s on one H100.", "single points in HSE06, with the search for lower states, in our DFT code (145 atoms): 31 s on one H100."]}